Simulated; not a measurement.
{"formula": "MgCd2Se3", "space_group": "Imm2", "property": "band gap", "method": {"name": "HSE06, without phonons or spin–orbit coupling, but for the values that name the coupling", "program": "dft", "known_error": "In our tests on 150 semiconductors to which it gave 1 to 4 eV, HSE06 missed the measured gap by 0.3 eV on average, and was up to about 1 eV too narrow in ionic ones."}, "notes": ["In our tests on 16 gaps under 4 eV, HSE06 with the coupling was 0.2 eV narrower than measured on average, and it can be 1 eV narrower in an ionic crystal."], "values": {"band_gap_eV": 2.16, "gap_type": "direct", "valence_top_at": "Γ", "conduction_bottom_at": "Γ", "least_direct_gap_eV": 2.16, "band_gap_with_spin_orbit_eV": 2.06}, "structure": {"cell": {"a": 4.277, "b": 12.811, "c": 6.036}, "sites": [["Mg", "2a", 0, 0, 0], ["Cd", "4d", 0, 0.3343, 0.0033], ["Se", "2b", 0, 0.5, 0.2653], ["Se", "4d", 0, 0.1627, 0.2462]], "relaxed_in": "r²SCAN+rVV10", "starting_structure": "a calculated one from the Alexandria database"}, "ground_state": {"method": "r²SCAN+rVV10", "program": "dft", "energy_above_hull_meV_per_atom": 9, "band_gap_eV": 1.69, "magnetic_order": "none"}, "notes_on_the_results": {"notes": ["The gap with spin–orbit coupling is HSE06's, less the 0.10 eV that the coupling takes from the gap in r²SCAN on this structure."]}, "run_times": {"this_property": ["HSE06 single point (6 atoms, 72 k-points): 26 s on 16 vCPUs (AMD EPYC).", "r²SCAN single point, 2 runs (6 atoms): 5 s (72 k-points) and 14 s (240 k-points) on 4 vCPUs (AMD EPYC).", "r²SCAN single point with band energies, 2 runs (6 atoms, 72 k-points): 8 s (bands at 4 k-points) and 22 s (bands at 78 k-points) on 4 vCPUs (AMD EPYC).", "r²SCAN+SOC single point with band energies (6 atoms, 72 k-points, with a search for the band edges): 68 s on 16 vCPUs (AMD EPYC).", "Together these used 28 vCPU-minutes.", "Of these, the runs added for a study of the band edges with spin–orbit coupling used 21 vCPU-minutes."]}}